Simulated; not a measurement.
{"film": "amorphous In–Sn–Zn oxide (In:Sn:Zn = 4:1:1)", "defect": "an oxygen vacancy", "series": "Oxygen vacancies in amorphous In–Sn–Zn oxide (In:Sn:Zn = 4:1:1), from site to site", "method": "Plane-wave PAW DFT in our DFT code, at the one k-point (¼, ¼, ¼) and at the film's own fixed lattice. r²SCAN found the structures, with the middle of a smooth cutoff at 330 eV in the searches and then at 540 eV. HSE06, DD-PBE0 and HISS are single points at those structures, at 510 eV. DD-PBE0 has 1/ε∞ = 0.248 of exact exchange, by the film's calculated ε∞, and HISS is a double range-separated hybrid. An even number of electrons was relaxed without spin, and then tested for a lower magnetic state in r²SCAN, but in the hybrids only at saddles with a narrow gap. \"HSE06, relaxed\" is no single point, but has each structure converged again in HSE06. At each charge DFT relaxed starting structures about the site, and for a full shell that stayed there a learned potential proposed more. The lowest form at the site was taken, which needn't be the lowest in the cell. Where hops were searched, it then settled, step by step, into any lower minimum that it reaches with its electrons kept, either over less than 0.2 eV or, if that minimum is no hop away, by a way no higher than its lowest hop. Values are for the settled form unless they say otherwise. A vacancy lies at that O site of the perfect film which is left over when all O are matched to those by the least movement, so it can move while trapped electrons stay on some of the same metals. An ionised one often settles at another site, and its main level then includes that move. Annealing, which wasn't done, would let an ionised one find lower sites and the glass close up further about it, and so raise its levels. Where no other start held two electrons, some moved metals or an O by 1 to 3 Å to make room for them, and how fast such a form arises is unknown. A formation energy has the Fermi level at the conduction edge, counts O from ½O₂ and H from ½H₂ at rest, and has Kumagai and Oba's correction for a charge's images. A level (q/q′) is the Fermi level at which those charges tie. Levels are counted from the same method's conduction edge in the perfect cell, with its atoms at rest, so a negative one is in the gap and a positive one in the band. That edge is at Γ, from a 2×2×2 mesh. Electrons that spread over more than a quarter of the atoms are the band's, and give no value. Atoms' shares and charges, lengths and harmonic wavenumbers are r²SCAN's. A free energy adds the ideal gas and three modes for each atom that comes or goes, and no other change in the film's vibrations or edges. To see whether the glass itself had relaxed, each full shell's form was undone, with any missing O put back in the best of up to 25 holes. A form one hop away wasn't, and may include such a gain. It's the end of one of the lowest few hops, and others may end lower. A metal counts as bonded to O and to H within 2.65 and 2.45 Å for In, 2.6 and 2.35 Å for Sn and 2.5 and 2.25 Å for Zn. A bond to O is broken or made if it passes that by 0.15 Å on both sides. Coordinates are in Å from the O, the vacant site, the H or the middle of two H.", "film's_making": "The film is modelled by 6 cubic and periodic cells of 150 atoms, with no surface and no hydrogen of their own. They're fully oxidised (In at +3, Sn at +4, Zn at +2), so no cation dopes them, and they have no carriers. A learned potential cooled each from a melt, at 30 K/ps from 1,900 to 700 K, at no pressure. Its cations began mixed at random, and cells so small can't show whether they would separate. r²SCAN relaxed the cells to zero pressure, though a cube keeps a shear stress, mostly of 1 to 2 GPa, and aged them: it put a vacancy (neutral, and +2) or a proton at each O, or a hydride beside each metal atom, relaxed, undid that and relaxed again, and kept forms that were over 0.04 eV lower with no O–O or metal–metal bond. A wider search can still find lower ones. A sputtered or ALD film isn't made so, and its structure may differ.", "known_errors": "A random sample of defects was repeated, across some tens of amorphous oxides of In or Sn with various other cations. At the same structures, 34 r²SCAN levels differed in VASP by 0.03 eV, and 70 formation energies by 0.05 (root mean squares; 2 and 4% of the gap). From each method's conduction edge, 136 levels lay on average 0.53 eV higher in r²SCAN than in the RPA with G₀W₀'s edge, and 0.38 higher in HSE06 (20 and 14% of G₀W₀'s gap). DD-PBE0's and HISS's differed from the RPA's by 2 and 4% of it (root mean squares), though their gaps are 19 and 23% wider. None of those was a one-electron level, or that of a hydroxyl's own search. The following tests are of the same methods in amorphous In–Ga–Zn oxides, and not in this film. At 34 sites r²SCAN's search was repeated with twice the effort and another seed. Of their 60 forms, 49 kept their energy within 0.05 eV. Seven came out lower, by up to 0.4 eV (about 30% of r²SCAN's gap), and four higher, by up to 0.75. Forms in five compositions were relaxed again in cells eight times as large, in r²SCAN at the lower cutoff and with no new search. Some bare vacancies then gave their electrons to the band, and fell by 0.4 to 1.5 eV (30% of r²SCAN's gap or more), so the small cell can hold forms that a film wouldn't. They were all three neutral ones whose filled level lay within 0.3 eV of the conduction edge, three of 13 from there to 0.7, and seven of nine at +1 within 0.6, but none of 13 deeper forms. With electrons kept at the defect, 39 levels moved by 0.05 eV (root mean square; 4% of that gap), and 81 formation energies by 0.06, but 20 others, in which more than five atoms move over 0.5 Å, by 0.18 (15%). Where the ionised vacancy barely stays at its site, how far it settles depends on the search. ", "lab_check": "Nothing that this method gives for defects in this film has been checked against measurements. Against six measured amorphous oxides with Sn or Mg, HSE06's gaps were on average 31% too narrow, and HISS's and DD-PBE0's 12 and 15% off (root mean squares). What follows is of the same method in oxides of In, Ga and Zn alone. We found no measured thermodynamic level or formation energy of this defect in an amorphous film, so those and their trends with composition are unchecked. In crystalline ZnO, each method makes the vacancy deep, with no stable +1 charge, as is observed. Its filled level's depth there was 32% (1.0 eV) less than its absorption peak's energy in HSE06, which misses our bar of 0.8 eV, and 9 to 11% less in DD-PBE0 and HISS. With no bar set, 53 neutral vacancies' filled levels in amorphous InGaZnO₄ were compared with the mean optical depths of states in two sorts of transistor, which were put down to vacancies only by comparison with DFT. On average HSE06's were 17 and 31% too shallow, DD-PBE0's 36 and 13% too deep, and HISS's within 15%. HSE06's gap of amorphous InGaZnO₄ is 21% under measured ones, and DD-PBE0's and HISS's are 8 to 9% over.", "cell": {"atoms": "In40 Sn10 Zn10 O90", "side_Å": 12.47, "film's_density_g/cm³": 6.72}, "site": "cell 2, site 126 (In3), an O that was chosen at random, apart from its cell's others", "that_O_in_the_perfect_film": {"its_metals_(and_how_many_O_each_has)": "In at 2.04 Å (4 O), In at 2.10 Å (6 O), In at 2.15 Å (5 O)", "Bader_charge_e": -1.3, "electron's_potential_energy_over_the_mean_at_O_eV": 0.0, "atoms_within_3.5_Å_xyz": "O 0.00 0.00 0.00; In -1.18 0.18 -1.65; In -0.74 0.72 1.84; In 2.07 0.57 0.09; O 1.48 1.08 2.02; Zn 1.04 -2.28 1.41; O -0.67 -1.57 2.39; O -0.33 -1.26 -2.81; O -1.01 2.21 -1.92; O 2.85 -1.27 0.77; O -0.96 2.82 1.36; O 2.00 2.57 -0.56; O 2.81 -0.21 -1.76; O -2.83 0.06 1.75; O 1.09 -3.20 -0.28; Zn 1.50 -0.41 -3.10"}, "cell's_gap_eV": {"r²SCAN": 0.93, "HSE06": 1.94, "DD-PBE0": 2.61, "HISS": 2.82, "HSE06, relaxed": 2.02}, "calculated_static_permittivity_in_the_correction": 15.4, "charges": [{"charge": "+2", "starting_structures": "28, of which 5 went to another place or bonding", "film's_change": {"furthest_move": "In by 1.68 Å", "move_over_0.5_Å": "5 In, 10 O, 1 Zn and 1 Sn", "bonds_broken": "8 In–O, 1 Sn–O and 4 Zn–O", "bonds_made": "10 In–O, 2 Sn–O and 3 Zn–O"}, "atoms_within_3.5_Å_xyz": "In -0.81 0.61 1.86; O 1.97 -1.07 0.13; O 1.34 0.94 1.94; Zn 0.96 -2.20 1.35; O -0.97 2.41 0.95; O -0.72 -1.55 2.29; In 2.79 0.80 0.38; O -0.20 -1.10 -2.73; O -0.86 2.13 -2.24; O 2.03 2.62 -0.47; Zn 1.78 -0.60 -2.79; O -2.89 0.00 1.80; In 0.02 3.39 -0.69", "formation_energy_eV": {"r²SCAN": 1.38, "HSE06": 1.37, "DD-PBE0": 1.97, "HISS": 2.26, "HSE06, relaxed": 1.42}, "of_which_the_images'_correction_in_r²SCAN_eV": 0.21}, {"charge": "+1", "starting_structures": "3, of which 1 gave electrons to the conduction band", "trapped_electrons": {"of_the_highest_filled_level": "In with 3 O has 26% (and gains 0.44 e), In with 5 O has 12% (and gains 0.21 e)", "closest_of_those_metals": "In–In at 3.19 Å, against 3.56 in the perfect film"}, "film's_change": {"furthest_move": "O by 0.92 Å", "move_over_0.5_Å": "4 O and 2 In", "bonds_broken": "6 In–O and 1 Zn–O", "bonds_made": "3 In–O and 1 Sn–O"}, "trapped_electrons'_Kohn–Sham_level_eV": {"r²SCAN": -0.78, "HSE06": -1.35, "DD-PBE0": -2.0, "HISS": -2.03, "HSE06, relaxed": -1.36}, "formation_energy_eV": {"r²SCAN": 2.99, "HSE06": 2.93, "DD-PBE0": 3.24, "HISS": 3.62, "HSE06, relaxed": 2.94}, "of_which_the_images'_correction_in_r²SCAN_eV": 0.08}, {"charge": "0", "starting_structures": "31, of which 6 gave electrons to the conduction band", "trapped_electrons": {"of_the_highest_filled_level": "In with 3 O has 24% (and gains 0.70 e), In with 5 O has 13% (and gains 0.38 e)", "closest_of_those_metals": "In–In at 2.83 Å, against 3.56 in the perfect film"}, "film's_change": {"furthest_move": "O by 0.89 Å", "move_over_0.5_Å": "2 O and 3 In", "bonds_broken": "5 In–O", "bonds_made": "2 In–O and 1 Sn–O"}, "atoms_within_3.5_Å_xyz": "In -1.11 0.17 -1.08; In -0.79 0.67 1.70; O 1.38 0.97 1.94; O -0.15 -1.16 -2.37; In 2.68 0.90 0.33; O -0.68 -1.59 2.32; Zn 1.10 -2.31 1.46; O -0.94 2.11 -1.92; O 2.83 -1.16 0.76; O -0.94 2.85 1.32; O 2.83 0.03 -1.71; Zn 1.42 -0.17 -3.03; O 1.08 -3.17 -0.24; O 2.01 2.67 -0.59", "trapped_electrons'_Kohn–Sham_level_eV": {"r²SCAN": -0.66, "HSE06": -1.22, "DD-PBE0": -1.86, "HISS": -1.79, "HSE06, relaxed": -1.29}, "formation_energy_eV": {"r²SCAN": 2.6, "HSE06": 2.3, "DD-PBE0": 2.31, "HISS": 2.61, "HSE06, relaxed": 2.27}}], "level_(+2/0)_from_the_conduction_edge_eV": {"r²SCAN": 0.61, "HSE06": 0.47, "DD-PBE0": 0.17, "HISS": 0.17, "HSE06, relaxed": 0.42}, "stable_charge_at_the_conduction_edge,_before_any_hop": {"r²SCAN": "+2", "HSE06": "+2", "DD-PBE0": "+2", "HISS": "+2", "HSE06, relaxed": "+2"}, "those_methods_agree_on_it": true, "levels_with_every_charge_at_the_chosen_site_eV": {"(+2/+1)": {"r²SCAN": 1.61, "HSE06": 1.56, "DD-PBE0": 1.27, "HISS": 1.35, "HSE06, relaxed": 1.51}, "(+1/0)": {"r²SCAN": -0.39, "HSE06": -0.63, "DD-PBE0": -0.93, "HISS": -1.0, "HSE06, relaxed": -0.67}}, "correlation_energy_U_there,_the_second_electron's_level_less_the_first's_eV": {"r²SCAN": -2.0, "HSE06": -2.19, "DD-PBE0": -2.21, "HISS": -2.36, "HSE06, relaxed": -2.18}, "notes": ["At charge +2, the film doesn't go back once the defect is undone, but in r²SCAN stays 0.07 eV over where it began.", "At charge 0, the film doesn't go back once the defect is undone, but in r²SCAN stays 0.08 eV over where it began."], "note_on_the_runs": "A run of rough relaxations has up to four, with the time of all and the steps of the longest.", "run_times": ["rough r²SCAN relaxations of a search, in our DFT code, 42 runs (149 to 150 atoms): 57 to 1,428 s each on 4 vCPUs (AMD EPYC, AMD EPYC 9755, Intel Xeon).", "relaxations with a learned potential, and not DFT, 2 runs (149 atoms): 6 to 7 s each on one shared H100.", "r²SCAN relaxation and single point, in our DFT code, 6 runs (149 to 150 atoms): 210 to 530 s each on 8 vCPUs (AMD EPYC 9755, Intel Xeon).", "single points in HSE06, DD-PBE0, HISS, with the search for lower states, in our DFT code, 4 runs (149 to 150 atoms): 35 to 120 s each on one H100.", "HSE06 relaxation and single point, in our DFT code, 4 runs (149 to 150 atoms): 20 to 43 s each on one H100.", "the molecule O₂ in each method, in our DFT code (2 atoms): 44 s on one H200.", "r²SCAN force constants by finite differences, in our DFT code (150 atoms): 198 s on 8 vCPUs (AMD EPYC 9755).", "single points in r²SCAN, HSE06, DD-PBE0, HISS, with the search for lower states, in our DFT code (150 atoms): 122 s on one H100.", "single points in HSE06, with the search for lower states, in our DFT code (150 atoms): 40 s on one H100."]}